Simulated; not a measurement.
{"formula": "SrSeO4", "space_group": "P2_1/c", "property": "point defect", "of": {"defect": "Na on Sr's site"}, "method": {"name": "HSE06 supercell at one k-point, with the atoms held where r²SCAN left them after a search in PBEsol, and corrected for its size", "program": "VASP 6.6.1, with our DFT code for the band gap and the permittivities, and pydefect 0.10.1 for the correction", "known_error": "Only two deep acceptors' levels were checked, which were 0.06 and 0.13 eV deeper than measured; it binds localised holes less deeply than our study in r²SCAN, by up to 2 eV in the widest gaps."}, "notes": ["Charges from +3 to −1 were calculated, in a supercell of 72 atoms whose images lie 10.1 Å apart. There, at one mean-value k-point, away from Γ, VASP relaxed 15 defect structures with PBEsol, and then, with r²SCAN, the best at each charge that the defect held. A relaxation stops, often at its first step in the second functional, once it is predicted to gain under 4 meV more in the first or 8 meV in the second, and that gain is counted. One that runs out of steps may have up to 50 meV left. The size correction (after Kumagai and Oba) uses a static permittivity of 7.4 to 9.6 by axis.", "This Na has no valence electron left to give once the defect's charge is −1, so at +1 the further holes are on the host's atoms. Only the nearest neighbours are listed, so longer bonds may be left out.", "The remaining notes are on the crystal's structure and ground state.", "The gap in r²SCAN is typically 20 to 30% too narrow, by our tests."], "caution": "Some of these results are doubtful; see the notes after them.", "structure": {"cell": {"a": 6.871, "b": 7.355, "c": 8.665, "beta": 127.03}, "sites": [["Sr", "4e", 0.1787, 0.1567, 0.2795], ["Se", "4e", 0.3085, 0.665, 0.1935], ["O", "4e", 0.1165, 0.6621, 0.6148], ["O", "4e", 0.1913, 0.5047, 0.2469], ["O", "4e", 0.3287, 0.6099, 0.0194], ["O", "4e", 0.4108, 0.2152, 0.1241]], "relaxed_in": "r²SCAN", "starting_structure": "a measured one from the Crystallography Open Database"}, "values": {"host_band_gap_eV": 5.96, "stable_charges": [1, -1], "transition_levels": [{"charges": "+1/-1", "above_valence_band_eV": 1.06, "below_conduction_band_eV": 4.91}]}, "ground_state": {"method": "r²SCAN", "program": "our DFT code", "energy_above_hull_meV_per_atom": 0, "magnetic_order": "none"}, "notes_on_the_results": {"notes": ["VASP then ran HSE06 on three of the defect's structures and on the perfect cell, with the atoms held. Those are the states that were stable in r²SCAN or might become so, and the hybrid hasn't tested any other charge. The valence-band top is the perfect cell's highest level, moved by r²SCAN's step from its k-point to the true top, and the gap of 6.0 eV is HSE06's by our DFT code.", "As the Fermi level rises through the gap, the defect's charge goes from +1 to −1. (+1/−1) lies 1.06 eV above the valence-band top and 4.91 eV below the conduction-band bottom. It takes more than one electron at once (negative U), and there the charge 0 lies 0.38 eV higher.", "Counting from the valence-band top, the study from r²SCAN's energies, in the same gap, has (+1/0) unsettled at 0.55 eV; (0/−1) at 1.59 eV. That study's energy at a charge of 0 isn't plain r²SCAN's, whose self-interaction tends to spread a carrier. The trapped hole's energy is taken from its orbital, as calculated in the same structure without that carrier.", "At a charge of −1, it has 8 O at 2.48 to 2.88 Å, where Sr had 9 O at 2.57 to 2.99 Å (of which 1 O is now 3.23 Å away). At a charge of +1, it has 7 O at 2.27 to 2.92 Å, where Sr had 9 O at 2.57 to 2.99 Å (of which 2 O are now 3.07 Å away), and lies 0.4 Å off the site, and 2 O atoms have moved 1.1 to 1.4 Å off their sites, and two O have formed a bond of 1.45 Å.", "At a charge of +1, HSE06 leaves a force of 1.0 eV/Å, net of any in the perfect cell, on an atom, so that state might gain up to some tenths of an eV by relaxing. With self-interaction taken out, the study in r²SCAN traps a hole 1.59 eV from the valence-band top, at a charge of 0. Methods can differ by half an eV or more on such a carrier, even on one structure.", "HSE06 often makes so wide a gap too narrow, by a few tenths of an eV or, in the widest, by over 2 eV, so levels may lie further from one edge or both than is given, and one just inside the true gap may be missed."]}, "run_times": {"this_property": ["Our DFT code, r²SCAN single point (24 atoms, 36 k-points): 11 s on 4 vCPUs (AMD EPYC).", "Our DFT code, HSE06 single point with band energies (24 atoms, 20 k-points, bands at 1 k-point): 1.7 min on 16 vCPUs (Intel Xeon).", "Our DFT code, r²SCAN single point with band energies (24 atoms, 60 k-points, bands at 4 k-points): 24 s on 4 vCPUs (Intel Xeon Platinum 8488C).", "Our DFT code, r²SCAN DFPT Γ-point phonons, permittivity and Born charges with their ground state (24 atoms, 36 k-points, further k-points of its own for the field's response): 53 s on 16 vCPUs (AMD EPYC).", "pydefect, finite-size charge corrections, 26 runs: 2 to 5 s each on 4 vCPUs, summing to 1.7 min.", "Its runs, timed or not, include those on the perfect crystal, and the semilocal search for the defect's structures."]}}